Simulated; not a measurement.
{"series": "Capture at the (+1/0) level of B_Si in silicon, alone and with a neighbouring defect", "what_changes": "the neighbour", "about": "These values are gathered from the members' own records, and the series may have further members that aren't given here. A pair of members is compared in the methods that have both. The methods disagree on it if two put it in opposite orders, each by more than any stated margin, and it's otherwise too close to tell if one is within that margin. Signs are counted likewise. A percentage is null where the mean size is within the margin. Agreement between methods doesn't show that they're right.", "quantities": [{"quantity": "the level above the valence band, in eV", "methods_and_checks": ["DFT, in supercells of 120 to 224 sites, with the screened hybrid HSE06, r²SCAN with 1/ε∞ of exact exchange (DD-r²SCAN), the middle-range hybrid HISS and plain r²SCAN. Each has its own band edges and its own curves, along the line between the two charges' minima. A small v is a vacancy. HSE06's levels passed their lab check, missing 55 measured ones, mostly in Si, Ge and GaN, by 0.13 eV on average (10% of the gap), while HISS's and r²SCAN's failed it. HSE06's differences within a host missed by 0.14 eV, nearly their own mean size, its only three in oxides were about 0.4 eV too shallow, and no gate oxide or silicon nitride was checked."], "members": [{"member": "B_Si–v_Si", "DD-r²SCAN": 0.21, "r²SCAN": 0.08}, {"member": "B_Si–C_i", "note": "Its own record has further notes. It's outside the gap in r²SCAN.", "DD-r²SCAN": 0.02, "HISS": 0.26}, {"member": "B_Si–Si_i", "note": "0 is never the stable charge. Its own record has further notes.", "HSE06": 0.98, "DD-r²SCAN": 0.89, "HISS": 1.1, "r²SCAN": 0.7}, {"member": "B_Si–S_Si", "HSE06": 0.85, "DD-r²SCAN": 0.76, "HISS": 1.11, "r²SCAN": 0.52}, {"member": "B_Si–Cr_i", "note": "It's outside the gap in r²SCAN.", "HSE06": 0.09, "DD-r²SCAN": 0.08, "HISS": 0.23, "r²SCAN": -0.04}, {"member": "B_Si–Mn_i", "HSE06": 0.78}, {"member": "B_Si–Fe_i", "note": "Its own record has further notes. It's outside the gap in r²SCAN.", "HSE06": 0.08, "DD-r²SCAN": 0.02, "HISS": 0.21}, {"member": "B_Si–Se_Si", "DD-r²SCAN": 0.8, "r²SCAN": 0.54}, {"member": "B_Si–Te_Si", "note": "Its own record has further notes.", "HSE06": 1.04, "DD-r²SCAN": 0.99, "HISS": 1.34, "r²SCAN": 0.69}, {"member": "B_Si–Pt_Si"}, {"member": "Au_Si–B_Si", "note": "Its own record has further notes.", "HSE06": 0.26, "HISS": 0.32}]}, {"quantity": "the mean of the two charges' relaxation energies, in eV", "methods_and_checks": ["DFT, in supercells of 120 to 224 sites, with the screened hybrid HSE06, r²SCAN with 1/ε∞ of exact exchange (DD-r²SCAN), the middle-range hybrid HISS and plain r²SCAN. Each has its own band edges and its own curves, along the line between the two charges' minima. A small v is a vacancy. These missed their lab check: 20 in HSE06, mostly in GaN, were too large by 0.17 eV on average (53% of their mean), as an offset and not a factor, though changes within a host were good to 28%."], "members": [{"member": "B_Si–v_Si", "HSE06": 0.2}, {"member": "B_Si–C_i", "note": "Its own record has further notes. HSE06's and HISS's rest on an extended curve.", "DD-r²SCAN": 0.53}, {"member": "B_Si–Si_i", "note": "0 is never the stable charge. Its own record has further notes. HSE06's, DD-r²SCAN's, HISS's and r²SCAN's rest on an extended curve."}, {"member": "B_Si–S_Si", "HSE06": 0.04, "DD-r²SCAN": 0.05, "HISS": 0.07, "r²SCAN": 0.03}, {"member": "B_Si–Cr_i", "HSE06": 0.03, "DD-r²SCAN": 0.03, "HISS": 0.04, "r²SCAN": 0.02}, {"member": "B_Si–Mn_i", "HSE06": 0.08, "DD-r²SCAN": 0.08, "HISS": 0.09, "r²SCAN": 0.06}, {"member": "B_Si–Fe_i", "note": "Its own record has further notes. r²SCAN's rests on an extended curve.", "DD-r²SCAN": 0.09, "r²SCAN": 0.03}, {"member": "B_Si–Se_Si", "HSE06": 0.03, "DD-r²SCAN": 0.03, "r²SCAN": 0.03}, {"member": "B_Si–Te_Si", "note": "Its own record has further notes.", "HSE06": 0.02, "DD-r²SCAN": 0.03, "HISS": 0.02, "r²SCAN": 0.02}, {"member": "B_Si–Pt_Si", "HSE06": 0.08, "DD-r²SCAN": 0.08, "r²SCAN": 0.06}, {"member": "Au_Si–B_Si", "note": "Its own record has further notes.", "HSE06": 0.09, "DD-r²SCAN": 0.08, "r²SCAN": 0.03}]}, {"quantity": "the classical barrier to capturing an electron, in eV, where the level is in the gap and the curves give one under 2.5", "methods_and_checks": ["DFT, in supercells of 120 to 224 sites, with the screened hybrid HSE06, r²SCAN with 1/ε∞ of exact exchange (DD-r²SCAN), the middle-range hybrid HISS and plain r²SCAN. Each has its own band edges and its own curves, along the line between the two charges' minima. A small v is a vacancy. These missed their lab check: half of 16 in HSE06 were 0.12 to 2.3 eV where the measured activation energy is under 0.09, so a high one doesn't show that the real capture is slow."], "members": [{"member": "B_Si–v_Si", "note": "HSE06's, DD-r²SCAN's, HISS's and r²SCAN's rest on an extended curve."}, {"member": "B_Si–C_i", "note": "Its own record has further notes. HSE06's, DD-r²SCAN's and HISS's rest on an extended curve."}, {"member": "B_Si–Si_i", "note": "0 is never the stable charge. Its own record has further notes. HSE06's, DD-r²SCAN's, HISS's and r²SCAN's rest on an extended curve."}, {"member": "B_Si–S_Si", "note": "HSE06's is 0.5 to 1.2, by where the extension begins. HISS's rests on an extended curve."}, {"member": "B_Si–Cr_i", "note": "HSE06's is over 2.5."}, {"member": "B_Si–Mn_i", "note": "HSE06's, DD-r²SCAN's and HISS's rest on an extended curve."}, {"member": "B_Si–Fe_i", "note": "Its own record has further notes. HSE06's rests on an extended curve."}, {"member": "B_Si–Se_Si", "note": "HSE06's, DD-r²SCAN's and r²SCAN's rest on an extended curve."}, {"member": "B_Si–Te_Si", "note": "Its own record has further notes. HISS's rests on an extended curve.", "HISS": 0.06, "r²SCAN": 0.08}, {"member": "B_Si–Pt_Si", "note": "HSE06's, DD-r²SCAN's, HISS's and r²SCAN's rest on an extended curve."}, {"member": "Au_Si–B_Si", "note": "Its own record has further notes. HSE06's, DD-r²SCAN's and HISS's rest on an extended curve."}]}, {"quantity": "the classical barrier to capturing a hole, in eV, where the level is in the gap and the curves give one under 2.5", "methods_and_checks": ["DFT, in supercells of 120 to 224 sites, with the screened hybrid HSE06, r²SCAN with 1/ε∞ of exact exchange (DD-r²SCAN), the middle-range hybrid HISS and plain r²SCAN. Each has its own band edges and its own curves, along the line between the two charges' minima. A small v is a vacancy. These missed their lab check: half of 16 in HSE06 were 0.12 to 2.3 eV where the measured activation energy is under 0.09, so a high one doesn't show that the real capture is slow."], "members": [{"member": "B_Si–v_Si", "HSE06": 0.02, "DD-r²SCAN": 0.01, "r²SCAN": 0.01}, {"member": "B_Si–C_i", "note": "Its own record has further notes.", "HSE06": 0.0, "DD-r²SCAN": 0.03, "HISS": 0.0}, {"member": "B_Si–Si_i", "note": "0 is never the stable charge. Its own record has further notes.", "DD-r²SCAN": 0.09, "r²SCAN": 0.0}, {"member": "B_Si–S_Si", "note": "HSE06's is over 2.5. r²SCAN's rests on an extended curve."}, {"member": "B_Si–Cr_i", "note": "HSE06's, DD-r²SCAN's and HISS's rest on an extended curve.", "HSE06": 0.03, "DD-r²SCAN": 0.02}, {"member": "B_Si–Mn_i"}, {"member": "B_Si–Fe_i", "note": "Its own record has further notes. HSE06's and HISS's rest on an extended curve.", "HSE06": 0.0, "DD-r²SCAN": 0.01, "HISS": 0.03}, {"member": "B_Si–Se_Si", "note": "HSE06's is over 2.5."}, {"member": "B_Si–Te_Si", "note": "Its own record has further notes. HSE06's is over 2.5."}, {"member": "B_Si–Pt_Si", "note": "HSE06's and DD-r²SCAN's rest on an extended curve.", "r²SCAN": 0.05}, {"member": "Au_Si–B_Si", "note": "Its own record has further notes. HSE06's, DD-r²SCAN's and HISS's rest on an extended curve.", "HSE06": 0.09}]}]}